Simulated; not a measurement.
{"formula": "MgBeSn2As4", "space_group": "I-4", "property": "point defect", "of": {"defect": "Mg on Sn's site", "site": ["Sn", "2d", 0, 0.5, 0.75]}, "method": {"name": "DD-RSH-CAM supercell at one k-point, with the atoms held where r²SCAN+rVV10 left them after a search in PBEsol, and corrected for its size", "program": "VASP 6.6.1, with our DFT code for the band gap and the permittivities, our DFT code for the step to the valence-band top, and pydefect 0.10.1 for the correction", "known_error": "This sort of defect wasn't checked systematically, but donors' levels deeper than 0.1 eV were 0.4 eV from measured ones on average, and anion vacancies' 0.2 eV. Any check of this hybrid's levels against measurement, here or in the notes, used r²SCAN's step from the supercell's highest filled level to the valence-band top. None was repeated with the hybrid's own step, which is used here. That step is calculated in our DFT code, and is taken to be the same in VASP."}, "notes": ["Charges from +2 to −2 were calculated, in a supercell of 48 atoms whose images lie 10.9 Å apart. There, at one mean-value k-point, away from Γ, VASP relaxed 14 defect structures with PBEsol, and then, with r²SCAN+rVV10, the best at each charge that the defect held. A relaxation stops, often at its first step in the second functional, once it is predicted to gain under 4 meV more in the first or 8 meV in the second, and that gain is counted. One that runs out of steps may have up to 50 meV left. The size correction (after Kumagai and Oba) uses a static permittivity of 13.0 to 13.3 by axis. Of two sites it is on the one that is lowest at a charge of −2, by 0.32 eV in PBEsol. Its other charges were started only there, and on another site its levels may differ.", "Only the nearest neighbours are listed, so longer bonds may be left out.", "The remaining notes are on the crystal's structure and ground state.", "With spin–orbit coupling a gap in r²SCAN+rVV10 is usually too narrow, so it needn't be nearer the real one than the gap without."], "caution": "Some of these results are doubtful; see the notes after them.", "values": {"host_band_gap_eV": 1.34, "stable_charges": [0, -1, -2], "further_charges_may_be_stable": true, "transition_levels": [{"charges": "0/-1", "above_valence_band_eV": null, "below_conduction_band_eV": null}, {"charges": "-1/-2", "above_valence_band_eV": null, "below_conduction_band_eV": null}]}, "structure": {"cell": {"a": 5.787, "c": 11.729}, "sites": [["Mg", "2a", 0, 0, 0], ["Be", "2c", 0, 0.5, 0.25], ["Sn", "2b", 0, 0, 0.5], ["Sn", "2d", 0, 0.5, 0.75], ["As", "8g", 0.2217, 0.273, 0.1341]], "relaxed_in": "r²SCAN+rVV10", "starting_structure": "a calculated one from the Open Quantum Materials Database"}, "ground_state": {"method": "r²SCAN+rVV10", "program": "our DFT code", "energy_above_hull_meV_per_atom": 23, "magnetic_order": "none"}, "notes_on_the_results": {"notes": ["VASP then ran DD-RSH-CAM on three of the defect's structures and on the perfect cell, with the atoms held. Those are the states that were stable in r²SCAN or might become so, and the hybrid hasn't tested any other charge. The valence-band top is the perfect cell's highest level, moved by DD-RSH-CAM's own step from its k-point to the true top, and the gap of 1.3 eV is DD-RSH-CAM's by our DFT code. These values leave out spin–orbit coupling, which narrows the ground state's gap by 0.10 eV. The step from the perfect cell's highest filled level to the valence-band top is 0.42 eV, by two DD-RSH-CAM runs in our DFT code on r²SCAN+rVV10's structures: the perfect supercell at its one k-point, and the crystal's own cell on a k-mesh. Having only one k-point shifts that level, usually downwards through the exact exchange, and counting the step from it cancels that error. DD-RSH-CAM's share of exact exchange falls from 100% at short range to 9% at long range, which is the inverse of the crystal's electronic permittivity, and is half way between at 0.4 Å.", "A carrier is widely spread in the hybrid. In so small a cell its exchange with itself and the size correction then make its level too deep, so that isn't settled. In our tests such acceptors came out 0.15 to 0.35 eV deeper than measured.", "As the Fermi level rises through the gap, the defect's charge goes from 0 to −1, then −2. (0/−1) isn't settled: at a charge of 0, a further hole may well be held like the one before it, but this method can't show by how much. (−1/−2) isn't settled, and came out 0.35 eV above the valence-band top and 0.98 eV below the conduction-band bottom. It isn't known whether the defect can turn positive.", "Counting from the valence-band top, the study from r²SCAN+rVV10's energies, in HSE06's gap of 1.3 eV, has (0/−1) not settled; (−1/−2) at 0.19 eV. That puts (−1/−2) 1.07 eV below HSE06's conduction-band bottom.", "At a charge of −2, it has 4 As at 2.60 Å, where Sn had 4 As at 2.63 Å. At a charge of −1, with one unpaired electron and 50% of the atoms' spin on four As, it has 4 As at 2.59 to 2.63 Å, where Sn had 4 As at 2.63 Å.", "At a charge of −1 a carrier has a wide orbital, which in so small a cell gains up to 0.16 eV too much by exchange with itself, so it may be bound that much less.", "These further numbers aren't settled. By DD-RSH-CAM's own states, at 0, −1 and −2, (0/−1) lies 0.00 eV inside the valence band. The energy of so spread a hole depends on the cell. At its one k-point, the perfect crystal's highest filled level lies 0.42 eV below the valence-band top, and the hole gains up to 0.16 eV by exchange with itself.", "The remaining notes are on the crystal's structure and ground state.", "At its size, the gap in r²SCAN+rVV10 is typically 20 to 40% too narrow, by our tests, and can be under half the real one."]}, "run_times": {"this_property": ["Our DFT code, r²SCAN DFPT permittivity and Born charges with their ground state (8 atoms, 128 k-points, 9×9×9 k-mesh for the density and further k-points of its own for the field's response): 2.8 min on 4 vCPUs (AMD EPYC 9R45).", "Our DFT code, RPA@r²SCAN dielectric matrix at one q-point with its ground state (8 atoms, 4 k-points, 819 empty bands, 150 eV screening cutoff): 15 s on 16 vCPUs (AMD EPYC).", "Our DFT code, DD-RSH-CAM single point (8 atoms, 75 k-points): 56 s on 16 vCPUs (AMD EPYC).", "Our DFT code, DD-RSH-CAM's screened stand-in single point with band energies (8 atoms, 75 k-points, bands at 2 k-points): 69 s on 16 vCPUs (AMD EPYC).", "Our DFT code, r²SCAN single point, 2 runs (8 atoms): 7 s (200 k-points) and 8 s (4×4×4 k-mesh) on 4 vCPUs.", "Our DFT code, r²SCAN single point with band energies, 2 runs (8 atoms, 128 k-points): 10 s (bands at 8 k-points) and 16 s (bands at 97 k-points) on 4 vCPUs.", "Our DFT code, HSE06 single point with band energies (8 atoms, 75 k-points, bands at 2 k-points): 49 s on 16 vCPUs (AMD EPYC).", "Our DFT code, r²SCAN single point with band energies (8 atoms, 5×5×5 k-mesh, bands at 4 k-points): 8 s on 4 vCPUs (Intel Xeon 6975P-C).", "Our DFT code, r²SCAN DFPT Γ-point phonons, permittivity and Born charges with their ground state (8 atoms, 128 k-points, 9×9×9 k-mesh for the density and further k-points of its own for the field's response): 9.2 min on 4 vCPUs (Intel Xeon Platinum 8259CL).", "pydefect, finite-size charge corrections, 16 runs: 2 to 3 s each on 4 vCPUs (AMD EPYC), summing to 40 s.", "Our DFT code, DD-RSH-CAM single point of the perfect supercell for the step to the valence-band top (48 atoms, 1 k-point): 36 s on 16 vCPUs (Intel Xeon).", "Our DFT code, DD-RSH-CAM single point with band edges for the step to the valence-band top (8 atoms, 125 k-points): 48 s on 16 vCPUs (Intel Xeon).", "Its runs, timed or not, include those on the perfect crystal, and the semilocal search for the defect's structures."]}}